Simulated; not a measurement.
{"property": "hyperfine couplings of a paramagnetic defect, as ESR and ENDOR would see them", "host": "rock-salt MgO", "formula": "MgO", "defect": "Sc on a site of Mg next to a vacancy of Mg", "symbol": "Sc_Mg–v_Mg", "charge": 0, "spin_S": "1/2", "method": "Every coupling is calculated by DFT, and not measured, in the plane-wave PAW program VASP 6.6.1 (a patched build), with the tensors as in Szász, Hornos, Marsman and Gali (Phys. Rev. B 88, 075202). Each is under its method's name: the screened hybrid HSE06; DD-PBE0, an unscreened hybrid with a share of 1/ε∞ = 0.333 of exact exchange (with ε∞ from r²SCAN in our DFT code); the meta-GGA r²SCAN; or the GGA PBEsol. With less exact exchange a trapped carrier tends to spread further. The cell has 160 sites, on r²SCAN's lattice from our DFT code, with the Γ point alone, a cutoff of 405 eV and the PAW files Mg_pv, O and Sc_sv. The starting structure and the spin came from an earlier search over sites, shapes and spins, in r²SCAN and HSE06 in our DFT code. HSE06 relaxed it at that spin, aiming at forces under 0.05 eV/Å. Each method was then made self-consistent at that one structure and spin, from HSE06's orbitals. The contact term includes VASP's perturbative term for the core's polarisation at O and Sc, which VASP finds with a GGA's potential in every method. It leaves out the frozen core's polarisation at Mg. The calculation is scalar-relativistic, with no spin–orbit coupling, and so has no g shift and no orbital term. It has no vibrations either. Nuclear spins, moments and abundances are from EasySpin's table, after Stone (IAEA INDC(NDS)-0658 and 0650).", "lab_check": "For nuclei other than transition-metal guests' own, the method passed its check against 73 measured couplings of 45 centres: HSE06's median error in a coupling's size was 7%, with 65 within 30%. DD-PBE0's was 7%, r²SCAN's 10% and PBEsol's 19%. HSE06's median error in 16 measured quadrupole couplings' sizes was 8%, and 58 of 71 centres had the point group of their source's model. Signs weren't checked, and many of the measured values were read from abstracts or from others' tables. Another 8 measured centres have no finished calculation.", "known_error": "In tests in HSE06 on a few centres, the largest coupling of the atom with the most spin changed by up to 7% in a cell twice as large (5 centres, in SiC, AlN, Si₃N₄ and HfO₂), by up to 3% with a higher cutoff and finer grids (9 centres), and by under 1% when relaxed further (10). In the first two of those tests, weaker couplings changed by up to 11% and 6%. All of those were at the Γ point. For five more centres in smaller cells of InGaZnO₄, In₂O₃ and ZnO, three of them at a mean-value point, the higher cutoff and finer grids changed none by over 4%. In narrower gaps the spin reaches further, and the errors are larger: for Se⁺ in Si, in PBEsol, 512 sites on a mesh changed the nearest Si's coupling by about 20%, and a weaker one by over a factor of two. Each PAW file was tested on a few small radicals or free ions, against all-electron X2C in PySCF in the same functional, with the coupling's operator by our own code. Each isotope below has VASP's error in a for the worst test with s-like spin, and for the worst with pure p or d spin, whose a comes from polarisation alone, where there was such a test. Those errors are percentages of the all-electron HSE06 value, and a positive one lies on the side away from zero. With p or d spin, much of r²SCAN's and PBEsol's difference from HSE06 in a is this error in the core's treatment, so b and the atoms' spins compare the functionals more fairly. The field gradients weren't tested in that way. Quadrupole couplings of B, Zn, Ga, Ge and In may be somewhat off. Searching 61 defects again, with three times the random moves, found a lower state at 7 of their 183 stable charges (4%).", "definitions": "Couplings are for H = S·A·I, with the state's whole spin S, and include the sign of the isotope's magnetic moment. The isotropic part a is the contact term. The axial part b is half of the dipolar principal value of largest size, so an axial tensor has a + 2b along its axis and a − b across it. At g = 2, 28.0 MHz splits a line by 1 mT. Vzz is the electric field gradient's principal value of largest size, and η is |Vxx − Vyy|/|Vzz|. In the methods other than HSE06, b and Vzz are from the principal values whose axes lie nearest to HSE06's. An atom's spin is the net spin, in electrons, of all the space that is nearer to it than to any other atom, so a vacancy's is shared among its neighbours. The parts by angular momentum are those within its PAW sphere, which misses much of a diffuse orbital and can take in some of a neighbour's. Places are in Å from the defect's middle. They and the axes are in the Cartesian frame of the primitive cell below. A small v is a vacancy.", "notes": ["DD-PBE0 gathers the spin more tightly, and has a force of 0.2 eV/Å at this structure. In a host that screens so weakly HSE06 can still spread a hole too far."], "structure_in_HSE06": {"in_words": "One Sc lies on a 6-fold site of Mg, with 6 O at 2.03 to 2.18 Å. A 6-fold site of Mg is empty, 2.86 Å from the Sc.", "atoms_as_element_x_y_z_spin": ["Sc 0.00 1.01 -1.01 0.00", "O 0.00 1.22 1.00 0.00", "O 0.00 -1.02 -1.23 0.01", "O 0.00 -3.11 1.01 0.78", "O 2.10 1.08 -1.09 0.00", "O -2.10 1.08 -1.09 0.00", "O 0.00 3.19 -1.10 0.00", "O 0.00 1.10 -3.19 0.00", "O 0.00 -1.02 3.24 0.03", "O -2.23 -1.02 1.00 0.03", "O 2.23 -1.02 1.00 0.03", "Mg 2.04 -1.01 3.06 0.00", "Mg -2.04 -1.02 3.06 0.00", "Mg 0.00 1.03 3.07 0.00", "Mg 2.10 1.03 1.05 0.00", "Mg -2.10 1.03 1.05 0.00", "Mg 2.10 -1.05 -1.04 0.00", "Mg -2.10 -1.05 -1.04 0.00"]}, "spin_on_all_atoms_by_element": {"HSE06": {"Mg": -0.02, "O": 1.02, "Sc": 0.0}, "DD-PBE0": {"Mg": -0.01, "O": 1.01, "Sc": 0.0}, "r²SCAN": {"Mg": -0.02, "O": 1.02, "Sc": 0.0}, "PBEsol": {"Mg": -0.01, "O": 1.01, "Sc": 0.0}}, "isotopes": {"⁴⁵Sc": {"I": "7/2", "γ/2π_MHz/T": 10.359, "Q_barn": -0.22, "natural_abundance_percent": 100.0, "tests_on_radicals": {"with pure d spin": {"all_electron_a_in_HSE06_MHz": -230, "VASP's_error_percent": {"HSE06": 3, "r²SCAN": -24, "PBEsol": 4}}, "with s-like spin": {"all_electron_a_in_HSE06_MHz": 1569, "VASP's_error_percent": {"HSE06": -4, "r²SCAN": 1, "PBEsol": -4}}, "VASP's_error_in_b_in_HSE06_percent": 13}}, "¹⁷O": {"I": "5/2", "γ/2π_MHz/T": -5.774, "Q_barn": -0.0256, "natural_abundance_percent": 0.038, "tests_on_radicals": {"with s-like spin": {"all_electron_a_in_HSE06_MHz": -275, "VASP's_error_percent": {"HSE06": 3, "r²SCAN": 15, "PBEsol": 6}}, "with pure p spin": {"all_electron_a_in_HSE06_MHz": -58.8, "VASP's_error_percent": {"HSE06": 5, "r²SCAN": 69, "PBEsol": 19}}, "VASP's_error_in_b_in_HSE06_percent": 2}}, "²⁵Mg": {"I": "5/2", "γ/2π_MHz/T": -2.608, "Q_barn": 0.199, "natural_abundance_percent": 10.0, "tests_on_radicals": {"with s-like spin": {"all_electron_a_in_HSE06_MHz": -177, "VASP's_error_percent": {"HSE06": 0, "r²SCAN": -6, "PBEsol": 0}}, "VASP's_error_in_b_in_HSE06_percent": 1}}}, "about_the_shells": "No symmetry was imposed on the runs. The approximate point group has those of the crystal's operations that keep the nearby atoms within 0.07 Å (0.2 Å in a flexible network, if its bonds match), and the main spins and their couplings within 15%, in HSE06 or on a mesh if one was run. Spins and tensors are averaged over it, since the supercell and its k-point often have less symmetry than the defect. Where they split like nuclei by more than that, the group found is too low. A shell is the nuclei of one element that lie about as far from the defect's middle and whose principal values match within about 5% of the largest, by symmetry or by chance. Its values are their mean, and its place, neighbours and axis are those of one of them. Only the defect's own atoms, those with the most spin and the most strongly coupled are given, and none that lies nearly as close to the defect's image in the next cell. The values are for one frozen structure, whose spin can be gathered on fewer atoms than ESR finds. A real centre that hops or tunnels between like distortions shows their average, and one on another of the host's sites may differ.", "approximate_point_group": "Cs", "shells": [{"nucleus": "⁴⁵Sc", "count": 1, "role": "the defect's own", "place_Å": "0.00 1.01 -1.01", "from_the_nearest_atom_with_the_most_spin_Å": 4.59, "neighbours": "6 O at 2.03 to 2.18 Å", "spin_on_each_atom": {"HSE06": 0.0, "DD-PBE0": 0.0, "r²SCAN": 0.0, "PBEsol": 0.0}, "isotropic_a_MHz": {"HSE06": -0.19, "DD-PBE0": -0.14, "r²SCAN": -0.25, "PBEsol": -0.25}, "core's_part_of_a_in_HSE06_MHz": 0.04, "axial_b_MHz": {"HSE06": 0.18, "DD-PBE0": 0.18, "r²SCAN": 0.22, "PBEsol": 0.27}, "principal_values_in_HSE06_MHz": [-0.43, -0.33, 0.18], "axis_of_b_in_HSE06": "0.00 0.98 -0.21", "quadrupole_coupling_eQVzz/h_MHz": {"HSE06": 8.74, "DD-PBE0": 8.77, "r²SCAN": 8.84, "PBEsol": 8.78}, "η_in_HSE06": 0.49}, {"nucleus": "¹⁷O", "count": 1, "role": "the one with the most spin in HSE06", "place_Å": "0.00 -3.11 1.01", "neighbours": "5 Mg at 2.14 to 2.22 Å", "spin_on_each_atom": {"HSE06": 0.778, "DD-PBE0": 0.847, "r²SCAN": 0.597, "PBEsol": 0.462}, "spin_in_its_sphere_in_HSE06": {"s": 0.012, "p": 0.62}, "isotropic_a_MHz": {"HSE06": -46.9, "DD-PBE0": -53.3, "r²SCAN": -75.6, "PBEsol": -22.2}, "core's_part_of_a_in_HSE06_MHz": 96.9, "axial_b_MHz": {"HSE06": -115, "DD-PBE0": -124, "r²SCAN": -89.7, "PBEsol": -67.5}, "principal_values_in_HSE06_MHz": [-278, 68.5, 68.5], "axis_of_b_in_HSE06": "0.00 1.00 0.04", "quadrupole_coupling_eQVzz/h_MHz": {"HSE06": -14.5, "DD-PBE0": -15.8, "r²SCAN": -10.9, "PBEsol": -7.83}, "η_in_HSE06": 0.0}, {"nucleus": "¹⁷O", "count": 1, "place_Å": "0.00 -1.02 3.24", "from_the_nearest_atom_with_the_most_spin_Å": 3.06, "neighbours": "5 Mg at 2.00 to 2.06 Å", "spin_on_each_atom": {"HSE06": 0.034, "DD-PBE0": 0.023, "r²SCAN": 0.058, "PBEsol": 0.064}, "spin_in_its_sphere_in_HSE06": {"s": 0.001, "p": 0.031}, "isotropic_a_MHz": {"HSE06": -3.47, "DD-PBE0": -3.5, "r²SCAN": -6.32, "PBEsol": -2.22}, "core's_part_of_a_in_HSE06_MHz": 4.89, "axial_b_MHz": {"HSE06": -6.02, "DD-PBE0": -4.25, "r²SCAN": -9.42, "PBEsol": -9.7}, "principal_values_in_HSE06_MHz": [-15.5, 2.55, 2.55], "axis_of_b_in_HSE06": "0.00 0.54 0.84", "quadrupole_coupling_eQVzz/h_MHz": {"HSE06": 1.09, "DD-PBE0": 1.15, "r²SCAN": 0.98, "PBEsol": 1.04}, "η_in_HSE06": 0.56}, {"nucleus": "¹⁷O", "count": 2, "place_Å": "2.23 -1.02 1.00", "from_the_nearest_atom_with_the_most_spin_Å": 3.06, "neighbours": "5 Mg at 2.00 to 2.06 Å", "spin_on_each_atom": {"HSE06": 0.031, "DD-PBE0": 0.02, "r²SCAN": 0.056, "PBEsol": 0.063}, "spin_in_its_sphere_in_HSE06": {"s": 0.001, "p": 0.028}, "isotropic_a_MHz": {"HSE06": -3.44, "DD-PBE0": -3.33, "r²SCAN": -6.61, "PBEsol": -2.6}, "core's_part_of_a_in_HSE06_MHz": 4.43, "axial_b_MHz": {"HSE06": -5.46, "DD-PBE0": -3.86, "r²SCAN": -9.01, "PBEsol": -9.51}, "principal_values_in_HSE06_MHz": [-14.4, 2.03, 2.01], "axis_of_b_in_HSE06": "0.85 0.53 0.03", "quadrupole_coupling_eQVzz/h_MHz": {"HSE06": 1.12, "DD-PBE0": 1.18, "r²SCAN": 0.94, "PBEsol": 0.99}, "η_in_HSE06": 0.45}, {"nucleus": "¹⁷O", "count": 1, "place_Å": "0.00 -5.19 -1.06", "from_the_nearest_atom_with_the_most_spin_Å": 2.93, "neighbours": "6 Mg at 2.08 to 2.14 Å", "spin_on_each_atom": {"HSE06": 0.03, "DD-PBE0": 0.024, "r²SCAN": 0.038, "PBEsol": 0.042}, "spin_in_its_sphere_in_HSE06": {"s": 0.001, "p": 0.027}, "isotropic_a_MHz": {"HSE06": -2.41, "DD-PBE0": -2.89, "r²SCAN": -4.38, "PBEsol": -1.48}, "core's_part_of_a_in_HSE06_MHz": 4.4, "axial_b_MHz": {"HSE06": -5.46, "DD-PBE0": -4.57, "r²SCAN": -6.57, "PBEsol": -6.8}, "principal_values_in_HSE06_MHz": [-13.3, 3.06, 3.03], "axis_of_b_in_HSE06": "0.00 0.72 0.69", "quadrupole_coupling_eQVzz/h_MHz": {"HSE06": -0.77, "DD-PBE0": -0.7, "r²SCAN": -0.8, "PBEsol": -0.79}, "η_in_HSE06": 0.56}, {"nucleus": "¹⁷O", "count": 2, "place_Å": "-2.07 -5.19 1.01", "from_the_nearest_atom_with_the_most_spin_Å": 2.94, "neighbours": "6 Mg at 2.08 to 2.14 Å", "spin_on_each_atom": {"HSE06": 0.027, "DD-PBE0": 0.022, "r²SCAN": 0.033, "PBEsol": 0.037}, "spin_in_its_sphere_in_HSE06": {"s": 0.001, "p": 0.025}, "isotropic_a_MHz": {"HSE06": -2.13, "DD-PBE0": -2.56, "r²SCAN": -3.71, "PBEsol": -1.15}, "core's_part_of_a_in_HSE06_MHz": 3.95, "axial_b_MHz": {"HSE06": -4.94, "DD-PBE0": -4.18, "r²SCAN": -5.76, "PBEsol": -5.91}, "principal_values_in_HSE06_MHz": [-12.0, 2.83, 2.8], "axis_of_b_in_HSE06": "0.68 0.73 0.01", "quadrupole_coupling_eQVzz/h_MHz": {"HSE06": -0.71, "DD-PBE0": -0.65, "r²SCAN": -0.71, "PBEsol": -0.7}, "η_in_HSE06": 0.6}, {"nucleus": "¹⁷O", "count": 1, "place_Å": "0.00 -5.20 3.09", "from_the_nearest_atom_with_the_most_spin_Å": 2.94, "neighbours": "6 Mg at 2.08 to 2.15 Å", "spin_on_each_atom": {"HSE06": 0.023, "DD-PBE0": 0.019, "r²SCAN": 0.028, "PBEsol": 0.031}, "spin_in_its_sphere_in_HSE06": {"p": 0.021}, "isotropic_a_MHz": {"HSE06": -1.73, "DD-PBE0": -2.12, "r²SCAN": -2.93, "PBEsol": -0.77}, "core's_part_of_a_in_HSE06_MHz": 3.45, "axial_b_MHz": {"HSE06": -4.36, "DD-PBE0": -3.73, "r²SCAN": -4.92, "PBEsol": -5.0}, "principal_values_in_HSE06_MHz": [-10.4, 2.64, 2.62], "axis_of_b_in_HSE06": "0.00 0.73 -0.68", "quadrupole_coupling_eQVzz/h_MHz": {"HSE06": -0.64, "DD-PBE0": -0.6, "r²SCAN": -0.61, "PBEsol": -0.62}, "η_in_HSE06": 0.63}, {"nucleus": "²⁵Mg", "count": 1, "place_Å": "0.00 -5.34 1.01", "from_the_nearest_atom_with_the_most_spin_Å": 2.22, "neighbours": "6 O at 2.01 to 2.22 Å", "spin_on_each_atom": {"HSE06": 0.008, "DD-PBE0": 0.01, "r²SCAN": 0.005, "PBEsol": 0.006}, "spin_in_its_sphere_in_HSE06": {"s": -0.002, "p": 0.001, "d": 0.003}, "isotropic_a_MHz": {"HSE06": 5.55, "DD-PBE0": 5.04, "r²SCAN": 4.27, "PBEsol": 2.7}, "axial_b_MHz": {"HSE06": -0.83, "DD-PBE0": -0.95, "r²SCAN": -0.63, "PBEsol": -0.5}, "principal_values_in_HSE06_MHz": [6.38, 6.38, 3.88], "axis_of_b_in_HSE06": "0.00 1.00 0.01", "quadrupole_coupling_eQVzz/h_MHz": {"HSE06": 5.94, "DD-PBE0": 6.81, "r²SCAN": 4.02, "PBEsol": 2.48}, "η_in_HSE06": 0.03}], "agreement_between_methods": {"about": "Each is against HSE06. The overlap is 1 − Σ|s − s′|/Σ(|s| + |s′|) over all atoms, and is 1 where their spins are the same. The counts and the mean are over the shells above that have a principal value of 5 MHz or more in HSE06, and the mean is of the changes' sizes, in the principal value whose axis lies nearest to that of HSE06's largest.", "DD-PBE0": {"overlap_of_the_atoms'_spins": 0.93, "shells_with_the_same_sign_of_a": "7 of 7", "same_strongest_shell": true, "mean_change_in_the_largest_principal_value_percent": 12}, "r²SCAN": {"overlap_of_the_atoms'_spins": 0.82, "shells_with_the_same_sign_of_a": "7 of 7", "same_strongest_shell": true, "mean_change_in_the_largest_principal_value_percent": 35}, "PBEsol": {"overlap_of_the_atoms'_spins": 0.7, "shells_with_the_same_sign_of_a": "7 of 7", "same_strongest_shell": true, "mean_change_in_the_largest_principal_value_percent": 30}}, "host_crystal": {"space_group": "Fm-3m", "primitive_cell_Å": ["2.1019 -2.1019 0.0000", "-2.1019 0.0000 -2.1019", "2.1019 2.1019 0.0000"], "supercell_matrix": [[1, 4, 5], [-1, -2, 3], [3, -2, -1]], "nearest_image_Å": 12.6}, "run_times": ["a rough start in PBEsol or PBEsol+U, an HSE06 relaxation, and the couplings in HSE06 and then in the three other methods, in VASP (159 atoms): 3,583 s on 16 vCPUs (AMD EPYC)."]}